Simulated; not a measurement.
{"formula": "InGa2As3", "space_group": "Cc", "property": "band gap", "method": {"name": "HSE06, without phonons or spin–orbit coupling, but for the values that name the coupling", "program": "dft", "known_error": "In our tests on 150 semiconductors to which it gave 1 to 4 eV, HSE06 missed the measured gap by 0.3 eV on average, and was up to about 1 eV too narrow in ionic ones."}, "notes": ["In our tests on 16 gaps under 4 eV, HSE06 with the coupling was 0.2 eV narrower than measured on average, and it can be 1 eV narrower in an ionic crystal."], "values": {"band_gap_eV": 1.01, "gap_type": "direct", "valence_top_at": "Γ", "conduction_bottom_at": "Γ", "least_direct_gap_eV": 1.01, "band_gap_with_spin_orbit_eV": 0.91}, "structure": {"cell": {"a": 7.085, "b": 12.295, "c": 7.073, "beta": 109.27}, "sites": [["In", "4a", 0, 0.086, 0], ["Ga", "4a", 0.0003, 0.417, -0.0001], ["Ga", "4a", 0.4992, 0.246, -0.0006], ["As", "4a", 0.364, 0.4071, 0.1102], ["As", "4a", 0.3675, 0.2399, 0.6302], ["As", "4a", 0.3918, 0.0817, 0.1321]], "relaxed_in": "r²SCAN+rVV10", "starting_structure": "a calculated one from the Alexandria database"}, "ground_state": {"method": "r²SCAN+rVV10", "program": "dft", "energy_above_hull_meV_per_atom": 11, "band_gap_eV": 0.64, "magnetic_order": "none"}, "notes_on_the_results": {"notes": ["The gap with spin–orbit coupling is HSE06's, less the 0.10 eV that the coupling takes from the gap in r²SCAN on this structure."]}, "run_times": {"this_property": ["HSE06 single point with band energies (12 atoms, 4×4×4 k-mesh, bands at 2 k-points): 58 s on 16 vCPUs (AMD EPYC).", "r²SCAN single point, 2 runs (12 atoms): 11 s (36 k-points) and 29 s (135 k-points) on 4 vCPUs (AMD EPYC).", "r²SCAN single point with band energies (12 atoms, 100 k-points, bands at 150 k-points): 32 s on 16 vCPUs (AMD EPYC).", "r²SCAN single point with band energies (12 atoms, 100 k-points, bands at 5 k-points): 25 s on 4 vCPUs (AMD EPYC).", "r²SCAN+SOC single point with band energies (12 atoms, 60 k-points, with a search for the band edges over many further k-points): 69 s on 16 vCPUs (AMD EPYC).", "Together these used 47 vCPU-minutes.", "Of these, the runs added for a study of the band edges with spin–orbit coupling (methods run: r²SCAN, r²SCAN+SOC) used 31 vCPU-minutes.", "A calculation may also rest on runs that weren't added for it."]}}